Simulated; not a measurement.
{"formula": "TiP3O9", "space_group": "Cc", "property": "Bader charges", "method": {"name": "r²SCAN+U (U = 1.4 eV on Ti), with Bader's analysis of the density", "program": "our DFT code", "known_error": "In our tests on over 100 crystals, our DFT code's and VASP's mean charges of an element differed by 0.01 e in the median, and by about 0.3 e at most, in perchlorates, where our DFT code's match a calculation with all the electrons."}, "notes": ["Sites are numbered by element in the order of the structure's list, and are given only where an element's atoms differ by 0.05 e or more.", "A Bader charge is not an oxidation state: in a salt it's usually smaller, and in an alloy it also counts how the atoms share the space.", "Our own script averages the atoms' charges, and gives any maximum of the density on a bond between two like atoms of a non-metal or metalloid to those atoms.", "The remaining notes are on the crystal's structure and ground state.", "A crystal with this formula and space group has been made, but this one began from another, predicted structure, and needn't have the same arrangement of atoms.", "r²SCAN+U can choose the wrong magnetic order, or give one to a crystal that really has none.", "A U can give moments to a compound with one d electron that really has none, as it does the metal SrVO₃, and VO₂, whose ions really pair."], "caution": "The crystal's structure or ground state is in some doubt; see the notes after the results.", "structure": {"cell": {"a": 13.403, "b": 6.56, "c": 9.592, "beta": 127.44}, "sites": [["Ti", "4a", 0, 0.2395, 0], ["P", "4a", 0.1411, 0.1038, 0.826], ["P", "4a", 0.2439, 0.4395, 0.735], ["P", "4a", 0.359, 0.0892, 0.6751], ["O", "4a", 0.0336, 0.1264, 0.8322], ["O", "4a", 0.124, 0.0349, 0.1905], ["O", "4a", 0.152, 0.4147, 0.0965], ["O", "4a", 0.1751, 0.3248, 0.7992], ["O", "4a", 0.2674, 0.0548, 0.0138], ["O", "4a", 0.2686, 0.2749, 0.6381], ["O", "4a", 0.3633, 0.4745, 0.3926], ["O", "4a", 0.3978, 0.0189, 0.3379], ["O", "4a", 0.4598, 0.1638, 0.6661]], "relaxed_in": "r²SCAN+U (U = 1.4 eV on Ti)", "starting_structure": "a calculated one from the Alexandria database"}, "values": {"mean_charges_e": {"Ti": 2.21, "P": 3.91, "O": -1.55}, "charges_of_unlike_sites_e": {"O1": -1.52, "O2": -1.52, "O3": -1.51, "O4": -1.61, "O5": -1.62, "O6": -1.61, "O7": -1.52, "O8": -1.52, "O9": -1.52}, "mean_basin_volumes_Å3": {"Ti": 8.2, "P": 2.8, "O": 16.4}}, "ground_state": {"method": "r²SCAN+U", "program": "our DFT code", "energy_above_hull_meV_per_atom": 7, "magnetic_order": "ferromagnetic", "kind_of_order_is_decided_in_this_method": false}, "notes_on_the_results": {"notes": ["The remaining notes are on the crystal's structure and ground state.", "The crystal lies 7 meV per atom above another structure of this formula, a measured one (COD 2010155) in space group Cc too but with its atoms arranged differently.", "The magnetic order is undecided, since the lowest states are too close to rank with confidence.", "The gap depends on the order: in r²SCAN+U and on the same k-points, another state, with opposed spins and no net moment, has a gap that is 0.12 eV wider."]}, "run_times": {"this_property": ["Our DFT code, r²SCAN+U single point with Bader charges (26 atoms, 144 k-points, spin-polarised): 88 s on 16 vCPUs (AMD EPYC)."]}}